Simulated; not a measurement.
{"formula": "Mg6GaO8", "space_group": "Fm-3m", "property": "Bader charges", "method": {"name": "r²SCAN, with Bader's analysis of the density", "program": "our DFT code", "known_error": "In our tests on over 100 crystals, our DFT code's and VASP's mean charges of an element differed by 0.01 e in the median, and by about 0.3 e at most, in perchlorates, where our DFT code's match a calculation with all the electrons."}, "notes": ["Sites are numbered by element in the order of the structure's list, and are given only where an element's atoms differ by 0.05 e or more.", "A Bader charge is not an oxidation state: in a salt it's usually smaller, and in an alloy it also counts how the atoms share the space.", "Our own script averages the atoms' charges, and gives any maximum of the density on a bond between two like atoms of a non-metal or metalloid to those atoms.", "Electrons between the atoms, as in an electride, count as an atom's unless the density has a maximum there.", "The remaining notes are on the crystal's structure and ground state.", "Without a U, r²SCAN can turn an insulating oxide or halide with moments into a metal.", "r²SCAN can give a metal moments that are too large, or that the real one lacks, and can choose the wrong order."], "values": {"mean_charges_e": {"Mg": 1.75, "Ga": 1.92, "O": -1.55}, "charges_of_unlike_sites_e": {"O1": -1.74, "O2": -1.49}, "mean_basin_volumes_Å3": {"Mg": 4.5, "Ga": 6.7, "O": 14.3}}, "structure": {"cell": {"a": 8.4}, "sites": [["Mg", "24d", 0, 0.25, 0.25], ["Ga", "4a", 0, 0, 0], ["O", "8c", 0.25, 0.25, 0.25], ["O", "24e", 0.2342, 0, 0]], "relaxed_in": "r²SCAN", "starting_structure": "a calculated one from the Alexandria database"}, "ground_state": {"method": "r²SCAN", "program": "our DFT code", "energy_above_hull_meV_per_atom": 106, "magnetic_order": "ferromagnetic"}, "notes_on_the_results": {"notes": ["The remaining notes are on the crystal's structure and ground state.", "The ground state's Fermi level lies about 0.3 eV below a gap of about 5.1 eV, with 1 hole between them for every 15 atoms."]}, "run_times": {"this_property": ["Our DFT code, r²SCAN single point with Bader charges (15 atoms, 9×9×9 k-mesh, spin-polarised): 34 s on 4 vCPUs (AMD EPYC)."]}}